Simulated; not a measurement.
{"material": "amorphous Ni₅₆Ir₂₈P₁₆", "nominal_atomic_percent": {"Ir": 28.0, "Ni": 56.0, "P": 16.0}, "how_its_cells_were_made": "The learned potential PET-MAD-S 1.6 cooled 6 melts of about 100 atoms (starting temperature 1800 to 2000 K) at 20 to 22 K/ps, with its pressure corrected to DFT's, to 45% of their starting temperature, and then to 300 K in a few ps. VASP, in r²SCAN at one k-point, without spin, then relaxed each glass's atoms and volume at 0 K. So fast a quench leaves more disorder than a real glass has, and the composition may really crystallise or unmix.", "cell": "Number 6 of 6. One cell's values scatter about the glass's.", "atoms_in_the_cell": {"Ir": 28, "Ni": 56, "P": 16}, "structure": {"method": "A learned potential's quench, relaxed in r²SCAN by VASP.", "cubic_cell_side_angstrom": 10.623, "positions_angstrom": {"Ir": [[3.37, 10.47, 1.56], [2.34, 6.18, 0.79], [5.97, 0.47, 8.52], [4.1, 9.15, 8.48], [7.74, 2.34, 2.05], [5.23, 8.34, 3.46], [2.53, 8.68, 3.35], [5.83, 4.97, 8.35], [5.67, 1.97, 4.6], [3.59, 2.25, 2.77], [0.43, 5.53, 4.53], [10.56, 9.55, 3.78], [2.03, 10.53, 5.36], [2.64, 6.86, 7.37], [7.35, 7.05, 9.02], [9.21, 7.29, 5.14], [7.4, 6.35, 6.51], [1.42, 1.14, 0.35], [0.04, 7.46, 0.27], [7.56, 0.74, 6.02], [6.31, 4.22, 3.5], [10.12, 9.99, 10.03], [3.08, 4.26, 8.72], [5.41, 6.26, 4.89], [10.16, 2.8, 3.18], [9.3, 5.18, 10.62], [6.13, 5.95, 0.45], [7.19, 2.68, 7.9]], "Ni": [[6.99, 6.58, 2.87], [8.64, 0.39, 8.17], [8.26, 1.17, 10.34], [4.05, 4.07, 4.74], [1.9, 2.74, 4.59], [9.83, 2.77, 0.58], [8.59, 4.94, 8.18], [10.49, 1.19, 5.07], [5.37, 3.42, 1.34], [2.42, 4.58, 2.98], [6.94, 8.72, 5.74], [5.12, 2.79, 9.45], [7.64, 9.45, 9.78], [4.11, 10.62, 3.93], [4.66, 2.96, 6.98], [8.11, 2.8, 4.68], [5.22, 10.44, 6.13], [7.53, 10.13, 1.53], [3.49, 0.84, 7.48], [8.09, 8.67, 3.37], [3.79, 8.52, 5.63], [0.38, 3.92, 8.06], [7.29, 3.55, 10.33], [1.45, 0.84, 2.96], [8.78, 4.99, 3.48], [1.15, 9.45, 1.37], [2.32, 8.35, 10.09], [4.07, 6.69, 9.5], [6.56, 4.12, 5.98], [0.04, 6.22, 7.01], [3.74, 0.75, 9.87], [5.6, 0.96, 2.14], [1.13, 3.96, 10.52], [3.24, 2.91, 0.36], [9.87, 0.66, 1.71], [0.21, 4.97, 1.94], [4.02, 8.04, 1.21], [9.04, 4.66, 5.87], [10.62, 1.59, 8.96], [0.51, 8.33, 8.36], [5.18, 7.27, 7.26], [5.38, 9.86, 0.16], [2.01, 4.63, 6.29], [10.61, 10.34, 7.02], [1.37, 1.91, 6.91], [1.72, 10.38, 8.85], [8.77, 8.6, 7.53], [8.61, 0.64, 3.7], [9.42, 2.34, 6.9], [1.17, 5.99, 9.16], [1.11, 7.97, 5.49], [6.48, 10.35, 3.95], [2.9, 6.38, 4.65], [8.17, 7.61, 0.82], [4.49, 5.77, 2.52], [9.98, 7.12, 2.75]], "P": [[1.44, 2.94, 1.9], [6.17, 1.45, 0.15], [9.1, 9.66, 5.57], [0.19, 3.44, 5.68], [6.21, 8.23, 1.39], [7.71, 4.69, 1.63], [2.22, 2.15, 8.93], [2.17, 9.13, 7.15], [9.15, 3.12, 9.14], [9.56, 9.1, 1.64], [3.57, 1.74, 5.49], [1.59, 6.69, 2.87], [4.19, 5.2, 6.69], [6.49, 8.93, 7.91], [9.64, 6.83, 8.87], [4.12, 4.88, 0.2]]}}, "density": {"method": "The volume that VASP's r²SCAN gave after the learned potential's quench.", "known_error": "Against 31 measured amorphous metals it was 3% high on average, and its root-mean-square error in a change was 9%.", "g_per_cm3": 12.7}, "resistivity": {"method": "Calculated by the Kubo–Greenwood formula, in r²SCAN without spin, by our plane-wave PAW DFT code, at 500 eV on a shifted 3×3×3 mesh. The formula's delta function is broadened to a half-width of 0.1 eV at 1/e of its height. The conductivity is averaged over the axes. The structure is VASP's relaxed one, with no thermal motion, so the temperature enters only by the Fermi function. Spin–orbit coupling, localisation beyond the cell, and a real sample's impurities, voids and surfaces are left out.", "known_error": "It narrowly missed our bar on 93 measured amorphous metals with under 40% of Mn, Fe and Co. It was about 10% low on average, and the root-mean-square error of the logarithm was 26% (32% among films), against 53% for one constant. By a split made afterwards, the 71 that are based on transition metals give 21% against 28%, with 83% of clearly different pairs in the right order, where our bar is 85%. All ten that measure over 300 µΩ cm came out at 0.4 to 0.7 of that. Only one of the 93 held nitrogen, and none was a boride or phosphide of an early transition metal.", "at_300_k_microohm_cm": 117.0, "at_other_broadenings_microohm_cm": {"0.05 eV": 120.0, "0.2 eV": 115.0, "0.4 eV": 116.0}, "notes_on_the_results": {"cautions": ["Among the checked alloys that were calculated at 100 to 200 µΩ cm, one constant did as well as this method (22%), so a small difference from another such alloy may not be real."]}}, "density_of_states": {"method": "Our sums over the same levels, in r²SCAN without spin, by our plane-wave PAW DFT code, each broadened by exp(−x²/s²) with s = 0.15 eV, and counting both spins.", "known_error": "It wasn't checked against measurements. A measured Sommerfeld coefficient is larger than the bare one, by the electrons' coupling to vibrations and spins.", "at_the_fermi_level_per_ev_and_atom": 1.1}, "run_times": ["r²SCAN ground state and Kubo–Greenwood sums in our DFT code (100 atoms): 275 s on 16 vCPUs (AMD EPYC)."]}